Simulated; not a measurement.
{"material": "Ir(001) on TiO₂-ended BaTiO₃(001) (cubic perovskite structure)", "family": "metal films on oxides and halides", "design": {"metal": "Ir(001)", "substrate": "BaTiO3(001):TiO2"}, "interface": "Ir(001) on TiO₂-ended BaTiO₃(001) (cubic perovskite structure)", "metal_structure": "fcc", "model": "A clean film on a clean face, at 0 K. It is strained to a common cell with at least six of its atoms to a layer, and never to a smaller one or a multiple of that, even where the two lattices match, so it usually meets the face at many different sites. The work of adhesion is the work to part them, or twice the metal's surface energy if that is less. The contact angle follows from it by the Young–Dupré equation.", "method": "r²SCAN+rVV10 with PAW at 450 eV, in the DFT code. The learned potential PET-MAD searched for the face's reconstruction and the film's placing, and DFT relaxed the lowest that it found, with the ceramic's lower half held and the film's outer layers rigid. There is no dipole correction. Each material's crystal and surface energy, and an insulator's band edges, were calculated once beforehand, and aren't among this design's timed runs.", "check_against_measurements": {"summary": "The work of adhesion was compared with published wetting, mostly read at second hand (Harding 1970, Ogino 1973, Li 1992, Gladkikh 2015, and others). Nearly all is of liquid drops, whose works were divided by 0.78, the median ratio of the liquids' measured tensions to the calculated surface energies. On 46 pairs, changes were 0.73 J/m² off, against 0.84 for predicting none, but changes of substrate alone were no better than predicting none, and Fe, Co and Ni on silica came out about 1 J/m² too low. So the least change is supported only for a change of metal. A single contact angle, fitted to all pairs, does better, at 0.60. Pairs that reacted in the laboratory were left out, though some are allowed here, such as Ti on MgO. The angle was not scored, and the height and the barrier are unchecked. Three pairs that were found later, on Y₂O₃ and BaTiO₃, were missed by 0.4 to 0.6 J/m², and leave those figures nearly as they are. Only 16 of the listed crystals were compared, so the rest are unchecked, as are films of Sb, Bi and compounds.", "properties": {"work of adhesion": {"bar": "missed, with an error in a change of 0.73 J/m² where at most 0.45 was allowed, and 73% of signs right where 80% were needed", "least_change_taken_as_resolved": "0.8 J/m²"}}, "failed": {"a work of adhesion's change between two substrates": "an error in a change of 0.68 J/m², against a bar of 0.45 and 0.60 for predicting no change"}}, "warnings": ["A barrier below about 1 eV may be no barrier at all, since r²SCAN's Fermi level stops near its own conduction edge, which lies up to 0.8 eV below HSE06's.", "There is no Hubbard U, and no spin unless the metal is a magnet, so electrons that pass to the oxide's cations are poorly described."], "work_of_adhesion_J_per_m2": 1.88, "work_to_part_J_per_m2": 1.88, "work_to_part_before_sides_relax_J_per_m2": 2.7, "work_to_part_by_PET_MAD_J_per_m2": 1.0, "contact_angle_degrees": 118, "metal_surface_energy_J_per_m2": 3.55, "ceramic_surface_energy_mean_of_both_faces_J_per_m2": 1.28, "first_layer_above_highest_ceramic_atom_angstrom": 1.8, "first_layer_to_nearest_ceramic_atom": {"Ir–Ba": {"least_angstrom": 4.26, "mean_angstrom": 4.56}, "Ir–O": {"least_angstrom": 2.07, "mean_angstrom": 2.37}, "Ir–Ti": {"least_angstrom": 2.5, "mean_angstrom": 2.8}}, "area_angstrom2": 63.4, "film_principal_strains": [-0.0208, -0.0208], "angle_as_laid_between_film_shortest_in_plane_bond_and_face_shortest_repeat_degrees": 0.0, "k_mesh": [3, 3, 1], "electron_barrier_with_HSE06_edges_eV": 0.39, "ceramic_HSE06_gap_on_its_mesh_eV": 3.25, "barrier_range_over_the_middle_atoms_eV": 0.45, "barrier_definition": "The bulk's HSE06 conduction edge, lined up on the electrostatic potential at the slab's middle atoms, less the slab's r²SCAN+rVV10 Fermi level. The range is the span of those atoms' line-ups. That span is between single sites of a thin, relaxed slab, and isn't the mean's error. In 101 test designs the innermost atoms alone moved the mean by at most about 0.25 eV.", "bulk_HSE06_and_r2SCAN_edges_seconds_on_16_CPUs": 14, "structure_relaxed_by_PET_MAD": {"cell_angstrom": [[7.965, 0.0, 0.0], [0.0, 7.965, 0.0], [0.0, 0.0, 29.055]], "elements": ["Ba", "Ba", "Ba", "Ba", "O", "O", "O", "O", "Ti", "Ti", "Ti", "Ti", "O", "O", "O", "O", "O", "O", "O", "O", "Ba", "Ba", "Ba", "Ba", "O", "O", "O", "O", "Ti", "Ti", "Ti", "Ti", "O", "O", "O", "O", "O", "O", "O", "O", "Ba", "Ba", "Ba", "Ba", "O", "O", "O", "O", "Ti", "Ti", "Ti", "Ti", "O", "O", "O", "O", "O", "O", "O", "O", "Ir", "Ir", "Ir", "Ir", "Ir", "Ir", "Ir", "Ir", "Ir", "Ir", "Ir", "Ir", "Ir", "Ir", "Ir", "Ir", "Ir", "Ir", "Ir", "Ir", "Ir", "Ir", "Ir", "Ir", "Ir", "Ir", "Ir", "Ir", "Ir", "Ir", "Ir", "Ir", "Ir", "Ir", "Ir", "Ir"], "positions_angstrom": [[0.006, 0.007, 5.522], [0.006, 3.989, 5.522], [3.989, 0.007, 5.522], [3.989, 3.989, 5.522], [1.987, 1.987, 5.5], [1.987, 5.97, 5.5], [5.97, 1.987, 5.5], [5.97, 5.97, 5.5], [2.004, 2.006, 7.386], [2.004, 5.988, 7.386], [5.987, 2.006, 7.386], [5.987, 5.988, 7.386], [7.957, 1.987, 7.413], [7.957, 5.969, 7.413], [3.975, 1.987, 7.413], [3.975, 5.969, 7.413], [1.987, 7.957, 7.413], [1.987, 3.974, 7.413], [5.97, 7.957, 7.413], [5.97, 3.974, 7.413], [0.0, 0.0, 9.457], [0.0, 3.982, 9.457], [3.982, 0.0, 9.457], [3.982, 3.982, 9.457], [1.991, 1.991, 9.457], [1.991, 5.974, 9.457], [5.974, 1.991, 9.457], [5.974, 5.974, 9.457], [1.946, 1.918, 11.406], [1.932, 5.933, 11.403], [5.928, 1.903, 11.395], [5.912, 5.933, 11.404], [0.037, 1.999, 11.464], [0.048, 6.015, 11.464], [4.026, 2.0, 11.464], [4.03, 6.014, 11.464], [2.018, 0.047, 11.451], [2.012, 4.034, 11.444], [5.999, 0.046, 11.42], [5.995, 4.039, 11.487], [0.024, 7.954, 13.516], [0.03, 3.958, 13.384], [3.954, 7.955, 13.513], [3.945, 3.958, 13.389], [2.004, 1.96, 13.5], [2.007, 6.06, 13.48], [5.983, 1.852, 13.518], [5.986, 6.149, 13.48], [1.982, 2.045, 15.495], [1.988, 5.832, 15.446], [5.973, 2.077, 15.424], [5.978, 5.764, 15.369], [7.95, 2.166, 15.602], [7.935, 5.916, 15.593], [4.022, 2.172, 15.613], [4.035, 5.911, 15.603], [2.002, 0.065, 15.573], [1.995, 4.032, 15.226], [5.99, 0.118, 16.03], [5.983, 3.999, 15.058], [9.972, 5.399, 17.959], [9.973, 2.797, 17.939], [9.97, 8.07, 17.626], [7.377, 5.424, 17.628], [7.364, 2.747, 17.618], [7.299, 8.063, 17.805], [12.562, 5.425, 17.632], [12.574, 2.747, 17.622], [12.645, 8.064, 17.809], [11.314, 6.784, 19.688], [11.348, 4.103, 19.737], [11.313, 1.425, 19.678], [8.628, 6.784, 19.687], [8.596, 4.103, 19.735], [8.627, 1.425, 19.676], [5.989, 6.711, 19.696], [5.99, 4.084, 19.463], [5.988, 1.467, 19.7], [9.97, 5.428, 21.638], [9.97, 2.773, 21.638], [9.97, 8.083, 21.638], [7.316, 5.428, 21.638], [7.316, 2.773, 21.638], [7.316, 8.083, 21.638], [12.626, 5.428, 21.638], [12.626, 2.773, 21.638], [12.626, 8.083, 21.638], [11.298, 6.755, 23.555], [11.298, 4.1, 23.555], [11.298, 1.445, 23.555], [8.643, 6.755, 23.555], [8.643, 4.1, 23.555], [8.643, 1.445, 23.555], [5.988, 6.755, 23.555], [5.988, 4.1, 23.555], [5.988, 1.445, 23.555]]}, "structure_relaxed_by_DFT": {"cell_angstrom": [[7.965, 0.0, 0.0], [0.0, 7.965, 0.0], [0.0, 0.0, 29.055]], "elements": ["Ba", "Ba", "Ba", "Ba", "O", "O", "O", "O", "Ti", "Ti", "Ti", "Ti", "O", "O", "O", "O", "O", "O", "O", "O", "Ba", "Ba", "Ba", "Ba", "O", "O", "O", "O", "Ti", "Ti", "Ti", "Ti", "O", "O", "O", "O", "O", "O", "O", "O", "Ba", "Ba", "Ba", "Ba", "O", "O", "O", "O", "Ti", "Ti", "Ti", "Ti", "O", "O", "O", "O", "O", "O", "O", "O", "Ir", "Ir", "Ir", "Ir", "Ir", "Ir", "Ir", "Ir", "Ir", "Ir", "Ir", "Ir", "Ir", "Ir", "Ir", "Ir", "Ir", "Ir", "Ir", "Ir", "Ir", "Ir", "Ir", "Ir", "Ir", "Ir", "Ir", "Ir", "Ir", "Ir", "Ir", "Ir", "Ir", "Ir", "Ir", "Ir"], "positions_angstrom": [[0.006, 0.007, 5.522], [0.006, 3.989, 5.522], [3.989, 0.007, 5.522], [3.989, 3.989, 5.522], [1.987, 1.987, 5.5], [1.987, 5.97, 5.5], [5.97, 1.987, 5.5], [5.97, 5.97, 5.5], [2.004, 2.006, 7.386], [2.004, 5.988, 7.386], [5.987, 2.006, 7.386], [5.987, 5.988, 7.386], [7.957, 1.987, 7.413], [7.957, 5.969, 7.413], [3.975, 1.987, 7.413], [3.975, 5.969, 7.413], [1.987, 7.957, 7.413], [1.987, 3.974, 7.413], [5.97, 7.957, 7.413], [5.97, 3.974, 7.413], [0.0, 0.0, 9.457], [0.0, 3.982, 9.457], [3.982, 0.0, 9.457], [3.982, 3.982, 9.457], [1.991, 1.991, 9.457], [1.991, 5.974, 9.457], [5.974, 1.991, 9.457], [5.974, 5.974, 9.457], [1.944, 1.918, 11.408], [1.938, 5.934, 11.408], [5.928, 1.904, 11.407], [5.92, 5.933, 11.408], [0.038, 1.999, 11.452], [0.042, 6.015, 11.453], [4.022, 1.999, 11.452], [4.022, 6.014, 11.451], [2.016, 0.042, 11.433], [2.01, 4.031, 11.434], [5.998, 0.043, 11.405], [5.994, 4.038, 11.473], [0.014, 7.956, 13.513], [0.026, 3.963, 13.385], [3.966, 7.956, 13.51], [3.952, 3.964, 13.384], [2.004, 1.952, 13.459], [2.006, 6.061, 13.445], [5.986, 1.862, 13.467], [5.986, 6.142, 13.439], [2.002, 2.064, 15.444], [1.996, 5.851, 15.421], [5.981, 2.061, 15.401], [5.977, 5.779, 15.343], [7.941, 2.165, 15.55], [7.931, 5.902, 15.541], [4.014, 2.162, 15.546], [4.025, 5.903, 15.541], [1.994, 0.059, 15.538], [1.994, 4.022, 15.179], [5.978, 0.086, 15.88], [5.975, 3.999, 15.033], [9.963, 5.384, 17.882], [9.964, 2.773, 17.86], [9.965, 8.047, 17.604], [7.35, 5.403, 17.585], [7.346, 2.74, 17.573], [7.308, 8.047, 17.719], [12.576, 5.403, 17.587], [12.582, 2.74, 17.573], [12.619, 8.047, 17.719], [11.303, 6.757, 19.6], [11.32, 4.078, 19.65], [11.304, 1.407, 19.589], [8.623, 6.757, 19.601], [8.604, 4.078, 19.648], [8.622, 1.407, 19.59], [5.981, 6.701, 19.59], [5.98, 4.063, 19.448], [5.981, 1.436, 19.594], [9.963, 5.405, 21.555], [9.963, 2.75, 21.555], [9.963, 8.06, 21.555], [7.308, 5.405, 21.555], [7.308, 2.75, 21.555], [7.308, 8.06, 21.555], [12.618, 5.405, 21.555], [12.618, 2.75, 21.555], [12.618, 8.06, 21.555], [11.291, 6.732, 23.472], [11.291, 4.077, 23.472], [11.291, 1.422, 23.472], [8.636, 6.732, 23.472], [8.636, 4.077, 23.472], [8.636, 1.422, 23.472], [5.981, 6.732, 23.472], [5.981, 4.077, 23.472], [5.981, 1.422, 23.472]]}, "notes_on_the_results": {"warnings": ["The ceramic's highest atom, from which the height is taken, is one O that stands 0.43 Å higher than the top of the bare face. It needn't have risen alone."]}, "run_times": ["search of a film's placings with PET-MAD (96 atoms): 93 s on 16 vCPUs (Intel Xeon).", "r²SCAN+rVV10 relaxation of a slab, 5 runs (36 to 96 atoms): 25 to 676 s each on 16 vCPUs (AMD EPYC, Intel Xeon).", "r²SCAN+rVV10 levels of a slab (96 atoms): 75 s on 16 vCPUs (AMD EPYC)."]}